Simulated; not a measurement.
{"formula": "NbPt9Ga2", "space_group": "P4/mmm", "property": "relaxed structure and formation energy", "method": {"name": "r²SCAN", "program": "our DFT code", "known_error": "On alloys and other crystals with few anions or none in our tests, it missed measured formation enthalpies by 0.05 eV per atom and volumes by 1.5% on average. Its competing phases and elements may have used any of our builds. Put on one zero, their energies agreed within 0.13 meV per atom in nine of ten, but about one magnetic run in fifty ended in another state."}, "notes": ["A learned potential took the relaxation's first steps, and DFT finished it. No distortion of lower symmetry was looked for, except any that an order of spins or orbitals brings, so the crystal may be unstable against one.", "The values with spin–orbit coupling rest on a further run, with no atom moved. All the others leave it out. In our tests on six compounds, our DFT code and VASP differed by 0.01 eV per atom on average in the coupling's effect on the formation energy.", "The hull is built from a list of measured and predicted phases of these elements, in the same method. Most of those were relaxed by a learned potential and then loosely by DFT, which in a few left the potential's cell as it was.", "In our tests the cohesive energies of 22 transition metals missed by 0.4 eV per atom on average, and a compound carries its elements' errors in proportion.", "The states at the Fermi level are averaged over about 0.1 eV.", "A label such as Pt1 counts that element's sites, in the structure's order.", "The formation energy is relative to bcc Nb, fcc Pt and α-Ga.", "Our list of phases has no other structure of this formula, so none was compared."], "structure": {"cell": {"a": 3.94, "c": 11.756}, "sites": [["Nb", "1a", 0, 0, 0], ["Pt", "1c", 0.5, 0.5, 0], ["Pt", "2e", 0, 0.5, 0.5], ["Pt", "2h", 0.5, 0.5, 0.3325], ["Pt", "4i", 0, 0.5, 0.165], ["Ga", "2g", 0, 0, 0.3419]], "relaxed_in": "r²SCAN", "before_relaxation": {"source": "a calculated one from the Alexandria database", "space_group": "P4/mmm", "cell": {"a": 3.971, "c": 11.88}, "sites": [["Nb", "1a", 0, 0, 0], ["Pt", "1c", 0.5, 0.5, 0], ["Pt", "2e", 0, 0.5, 0.5], ["Pt", "2h", 0.5, 0.5, 0.3327], ["Pt", "4i", 0, 0.5, 0.165], ["Ga", "2g", 0, 0, 0.3415]]}}, "values": {"formation_energy_eV_per_atom": -0.573, "energy_above_hull_meV_per_atom": 0, "cohesive_energy_eV_per_atom": 5.84, "band_gap_eV": 0.0, "states_at_fermi_level_per_eV_per_atom": 0.41, "unenhanced_sommerfeld_coefficient_mJ_per_K2_per_mol_of_atoms": 0.97, "density_g_per_cm3": 18.09, "volume_Å3_per_atom": 15.21, "magnetic_order": "none", "formation_energy_with_spin_orbit_eV_per_atom": -0.544, "band_gap_with_spin_orbit_eV": 0.0, "states_at_fermi_level_with_spin_orbit_per_eV_per_atom": 0.4, "dimensions_of_bonding": 3, "is_polar": false, "nearest_neighbours_Å": {"Pt–Ga": 2.71, "Nb–Pt": 2.76, "Pt–Pt": 2.76}, "neighbours": {"Nb": "12 Pt (8 at 2.76 and 4 at 2.79 Å) [cuboctahedron]", "Pt1": "8 Pt at 2.76 Å and 4 Nb at 2.79 Å [cuboctahedron]", "Pt2": "4 Ga at 2.71 Å and 8 Pt at 2.79 Å [cuboctahedron]", "Pt3": "8 Pt at 2.79 Å and 4 Ga at 2.79 Å [cuboctahedron]", "Pt4": "2 Nb at 2.76 Å, 8 Pt (2 at 2.76 and 6 at 2.79 Å) and 2 Ga at 2.86 Å [cuboctahedron]", "Ga": "12 Pt (4 at 2.71, 4 at 2.79 and 4 at 2.86 Å) [cuboctahedron]"}, "shortest_distances_of_other_pairs_Å": {"Ga–Ga": 3.72, "Nb–Nb": 3.94}, "lowest_mixture_of_other_formulas": [{"formula": "NbPt12Ga3", "space_group": "P4/mmm", "share_of_atoms": 0.667, "formation_energy_eV_per_atom": -0.548, "structure_is_from": "Alexandria"}, {"formula": "NbPt6Ga", "space_group": "P4/mmm", "share_of_atoms": 0.333, "formation_energy_eV_per_atom": -0.607, "structure_is_from": "Alexandria"}], "energy_above_that_mixture_meV_per_atom": -6}, "notes_on_the_results": {"notes": ["The relaxed crystal is itself among the listed phases, one from Alexandria.", "No lower state came from starting with parallel spins."]}, "run_times": {"relaxation_and_ground_state": ["The learned potential PET-MAD, first guess at the structure, which DFT may not use (12 atoms): 14 s on 4 vCPUs (Intel Xeon).", "Our DFT code, r²SCAN single point, 5 runs (12 atoms): from 9 s (243 k-points, light settings) to 19 s (486 k-points) on 4 vCPUs (AMD EPYC), summing to 73 s.", "Our DFT code, r²SCAN relaxation (12 atoms, 196 k-points, 5 steps): 12 s on 16 vCPUs (AMD EPYC).", "Our DFT code, r²SCAN single point with band energies (12 atoms, 256 k-points, bands at 126 k-points): 10 s on 16 vCPUs (AMD EPYC).", "Our DFT code, r²SCAN single point with density of states (12 atoms, 128 k-points, 1,024-point k-mesh for the density of states): 12 s on 16 vCPUs (AMD EPYC).", "Our DFT code, r²SCAN+SOC single point with density of states (12 atoms, 128 k-points, 1,024-point k-mesh for the density of states): 32 s on 16 vCPUs (AMD EPYC).", "Together these used 23 vCPU-minutes."]}}